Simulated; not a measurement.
{"formula": "LaMgAl", "space_group": "P6_3mc", "property": "electric field gradients and quadrupole couplings", "method": {"name": "r²SCAN", "program": "dft", "known_error": "In our tests on 74 crystals, 83 quadrupole couplings of various elements lay typically 10% from the measured ones, and within 25% four times in five, though small ones can be far off."}, "notes": ["The gradients are for atoms at rest. Vzz is the tensor's principal value of largest size. A coupling is the size of eQVzz/h, for the isotope's tabulated quadrupole moment Q (Stone, IAEA, INDC(NDS)-0833, 2021)."], "caution": "Some of these results are doubtful; see the notes after them.", "structure": {"cell": {"a": 4.923, "c": 7.774}, "sites": [["La", "2a", 0, 0, 0], ["Mg", "2b", "1/3", "2/3", 0.2229], ["Al", "2b", "1/3", "2/3", 0.786]], "relaxed_in": "r²SCAN", "starting_structure": "a calculated one from the Alexandria database"}, "values": {"sites": {"La": {"Vzz_1e21_V_per_m2": -4.97, "asymmetry": 0.0, "isotope": "139La", "quadrupole_coupling_size_MHz": 24.8, "highest_NQR_line_MHz": 5.31}, "Mg": {"Vzz_1e21_V_per_m2": 1.65, "asymmetry": 0.0, "isotope": "25Mg", "quadrupole_coupling_size_MHz": 7.95, "highest_NQR_line_MHz": 2.38}, "Al": {"Vzz_1e21_V_per_m2": 1.11, "asymmetry": 0.0, "Vzz_axis": "along c", "isotope": "27Al", "quadrupole_coupling_size_MHz": 3.94, "highest_NQR_line_MHz": 1.18}}}, "ground_state": {"method": "r²SCAN", "program": "dft", "energy_above_hull_meV_per_atom": 48, "magnetic_order": "none"}, "notes_on_the_results": {"notes": ["By Löwdin's projections, Al's p orbital along the axis of Vzz holds 0.95 electrons, and the two across it 1.00 each on average. These counts move charge from anions to cations, so they compare only between sites with like neighbours, and to about 0.03 electron. In our tests an imbalance of under 0.2 electron followed the gradient poorly.", "At La and Mg, a coarser mesh of k-points may change the gradient by up to a quarter, or by 0.04 × 10²¹ V/m² where it is small.", "The remaining notes are on the crystal's structure and ground state.", "Another structure of this formula, one built by analogy with a form of YMgAl, in space group P-62m, lies 39 meV per atom below the crystal."]}, "run_times": {"this_property": ["r²SCAN single point with electric field gradients (6 atoms, 3,179 k-points): 11 s on 16 vCPUs (Intel Xeon).", "r²SCAN single point with electric field gradients (6 atoms, 1,352 k-points): 16 s on 4 vCPUs (Intel Xeon).", "r²SCAN single point (6 atoms, 700 k-points): 20 s on 4 vCPUs (Intel Xeon).", "Together these used 5.3 vCPU-minutes."]}}